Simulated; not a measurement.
{"formula": "Y2Cu2In3", "space_group": "C2/m", "property": "optical response and colour of a metal", "method": {"name": "r²SCAN", "program": "dft", "known_error": "In our tests on 21 metals, its reflectance near 633 nm missed the measured one by 4 percentage points in the median, but by 19 to 28 in copper, TiN and AuAl₂, and in an earlier test by 38 in VN."}, "notes": ["The spectrum is that of independent particles, without local fields or spin–orbit coupling. The free electrons' damping isn't calculated, but taken as 0.1 eV. The transitions between bands are smeared by 0.1 eV, and their lifetimes, which would smooth peaks and dips, are left out.", "A reflectance is a flat surface's at normal incidence, and the colour is that of its mirror reflection in daylight. They and ε are means over polarisations. The film is free-standing and has that mean ε, and the sunlight is AM1.5G. The sphere is far smaller than the wavelength, and a value for a range is a mean over photon energy.", "r²SCAN puts the filled d bands of Cu too high, so any transitions from them begin too low, in a true metal by some tenths of an eV.", "The lowest plasmon is taken as the first energy at which ε₁ rises through zero with an ε₂ under 2, or under 5 if that zero is sharp. The strongest peak of energy loss can lie far higher. Over 8 eV ε₁ often grazes zero, so the plasmon can be many eV wide, and another zero could have counted. Its energy hasn't been tested against measurement."], "values": {"unscreened_plasma_energy_of_free_electrons_eV": 3.78, "least_unscreened_plasma_energy_over_polarisations_eV": 3.16, "polarisation_of_plasmon_and_onset": "in the direction in which the crystal conducts best", "lowest_plasmon_eV": 12.59, "interband_onset_eV": null, "reflectance_percent": {"450 nm": 51, "550 nm": 54, "633 nm": 60, "650 nm": 60}, "permittivity_at_633_nm": {"ε1": -6.3, "ε2": 19}, "interband_ε2": {"0.5 eV": 59, "0.75 eV": 49, "1 eV": 51, "1.25 eV": 33, "1.5 eV": 27, "2 eV": 18, "3 eV": 11, "5 eV": 7.5}, "plasmonic_quality_−ε1/ε2_at_633_nm": 0.33, "colour_CIELAB": {"L*": 79, "a*": 2, "b*": 4, "C*": 5}, "sunlight_absorbed_by_an_opaque_piece_percent": 39, "daylight_through_a_10_nm_film_percent": 27, "width_of_hyperbolic_range_eV": 0.0, "absorption_of_a_small_sphere_in_water_um2_per_um3": {"400 to 700 nm": 18, "700 to 1350 nm": 4.7}, "mean_interband_ε2_from_800_to_2500_nm": 43}, "structure": {"cell": {"a": 10.661, "b": 4.25, "c": 7.308, "beta": 115.32}, "sites": [["Y", "4i", 0.3546, 0, 0.2081], ["Cu", "4i", 0.3504, 0, 0.7908], ["In", "2a", 0, 0, 0], ["In", "4i", 0.1244, 0, 0.446]], "relaxed_in": "r²SCAN", "starting_structure": "a calculated one from the Alexandria database"}, "ground_state": {"method": "r²SCAN", "program": "dft", "energy_above_hull_meV_per_atom": 64, "magnetic_order": "none"}, "notes_on_the_results": {"notes": ["The free electrons' plasma energy is 3.78 eV (4.1 along a, 4.0 along b and 3.2 perpendicular to the ab plane). The plasmon is given for light polarised in the direction in which the crystal conducts best. With the transitions between bands, the lowest plasmon lies at 12.59 eV, where that polarisation's ε₁ rises through zero and ε₂, with the free electrons' part, is 0.35.", "For light polarised in the direction in which the crystal conducts best, the ε₂ of the transitions between bands is already over 1 at 0.3 eV, the lowest energy that is looked at, so no onset is given. A clear window, in which it stays under 1 just above the plasmon, is looked for only where the plasmon lies under 5 eV.", "At 633 nm, by axis, ε is −9.4 + 23i at 44° from c, −6.7 + 17i along b and −2.7 + 17i at 19° from a. Depending on the polarisation, the reflectance runs from 54 to 65%, a contrast of 11 points.", "The absorption of a small sphere of it in water has no strong, clear peak between 0.5 and 5 eV, but rises to 70 μm² per μm³ by 5 eV. The sphere's plasmon needs ε₁ near −3.5 and a small ε₂.", "From 2.73 eV to 3.91 eV, ε₁ is negative for one polarisation and positive for another, and that is the widest of several such stretches. But to count as hyperbolic it has to be larger in size than ε₂ in both, and no such range is 0.05 eV wide. Within that stretch it comes nearest at 3.55 eV, where ε is −2.9 + 9.4i at 46° from c and 3.6 + 12i along b."]}, "run_times": {"this_property": ["r²SCAN single point with independent-particle optics (7 atoms, 400 k-points, 200-point k-mesh for the optics, 104 bands, k·p interpolation between the k-points): 1.7 min on 4 vCPUs (AMD EPYC)."]}}